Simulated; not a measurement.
{"formula": "Li3Pd", "space_group": "Fm-3m", "property": "orbital make-up of the electronic states", "method": {"name": "r²SCAN, with Löwdin's projections of the states", "program": "our DFT code", "known_error": "In our tests on 61 crystals, our DFT code and VASP agreed within 0.05 eV on a centre and 1 point on a share nine times in ten, but another choice of orbitals often changes a share by 10 to 60% of itself, and typically moves a centre by 0.1 eV, or by 0.3 for an early metal's d and 0.7 for a metal's p."}, "notes": ["Our DFT code projects the states on free atoms' orbitals, made orthogonal by Löwdin's method, and our own script averages over energy, so counts and shares are approximate.", "A shell's centre is the mean energy of the middle 80% of its filled states, over all its element's atoms, and its marks are the means around their 10% and 90% points. Its count includes its share of the bonds, so a formally empty shell has one too.", "Energies are from the Fermi level, and states are counted down to −12 eV. A shell may have gaps between its marks, so its centre is a mean and needn't be a level. Weight in a distant band can pull a mark far out, and the centre too.", "Densities of states are of both spins, and are converged to about 5%, except beside narrow peaks and in dips. Those at the Fermi level are averaged over about 0.1 eV, so beside a steep edge they take in its tail."], "caution": "Some of these results are doubtful; see the notes after them.", "values": {"filled_shells": {"Pd 4d": {"electrons_per_atom": 9.7, "centre_eV": -2.5, "lower_mark_eV": -2.9, "upper_mark_eV": -2.0}}, "states_at_the_fermi_level_per_eV_per_atom": 0.25, "mean_states_per_eV_per_atom_in_ranges_from_the_fermi_level": {"−1.5 to 0 eV": 0.2, "−0.3 to 0 eV": 0.32, "0 to 0.3 eV": 0.22, "0 to 1.5 eV": 0.31}, "shares_at_the_fermi_level_percent": {"Pd 4d": 9, "the rest": 91}, "states_at_the_fermi_level_per_eV_per_atom_of_its_element": {"Pd 4d": 0.086}}, "structure": {"cell": {"a": 6.14}, "sites": [["Li", "4a", 0, 0, 0], ["Li", "8c", 0.25, 0.25, 0.25], ["Pd", "4b", 0.5, 0.5, 0.5]], "relaxed_in": "r²SCAN", "starting_structure": "a measured one from the Crystallography Open Database"}, "ground_state": {"method": "r²SCAN", "program": "our DFT code", "energy_above_hull_meV_per_atom": 6, "magnetic_order": "none"}, "notes_on_the_results": {"notes": ["Within 1.5 eV of the Fermi level the density of states, per eV and atom and averaged over about 0.1 eV, is highest (0.36) at +1.15 eV. Within 1.5 eV of the Fermi level it is lowest (0.091) at −1.00 eV.", "The rest of the states lies in shells that aren't named, such as most elements' outer s, or in no orbital, as between the atoms. At the Fermi level it is so large that the named shells are a poor description. Most metals' empty p shells aren't projected on, so their neighbours' counts and shares take in part of that weight."]}, "run_times": {"this_property": ["Our DFT code, r²SCAN single point with density of states (4 atoms, 10×10×10 k-mesh, 19×19×19 k-mesh for the density of states): 9 s on 4 vCPUs (AMD EPYC)."]}}